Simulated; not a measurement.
{"property": "core-level binding energies and their shifts (XPS)", "surface": "AlN(10-10), with one OH on each top Al and one H on each top N", "species": "AlMe2Cl (chlorodimethylaluminium), adsorbed whole. Its Al is bonded to 1 O of the surface. It accepts 1 hydrogen bond.", "structure_from": "r²SCAN+rVV10 in our DFT code relaxed it, after a search with a learned potential. It's the lowest structure found in which the adsorbate stays whole, and its reactions, which may lead lower, weren't searched for. In that functional it lies at -1.81 eV from the clean slab and the free adsorbate.", "series": ["Core levels after adsorption of the methylaluminium chlorides on AlN(10-10), with one OH on each top Al and one H on each top N, changing the number of Cl", "Core levels after adsorption of compounds of Al on AlN(10-10), with one OH on each top Al and one H on each top N, changing the ligands", "Core levels after adsorption of AlMe2Cl on AlN(10-10), changing how the surface is ended"], "slab": "The slab was cut from the bulk crystal, with 4 bilayers and the same ending on its back. That and the lowest 2 bilayers are held. The best arrangements from annealing with the learned potential PET-MAD-S were at most 0.01 eV lower in DFT. Here its cell has 49 Al, 48 N, 12 O, 30 H, 2 C and Cl in all, on 0.93 nm², which makes 1.08 of the added species per nm². The clean face is metastable, as a rearranged form of a slab of 132 atoms lies about 1.3 eV lower in r²SCAN+rVV10.", "definition": "A binding energy is the energy that takes one electron out of that atom's core shell, with the other electrons relaxed and the nuclei held, as in the main line of an X-ray photoelectron spectrum (XPS). It counts from the clean face's vacuum level, with the substrate's own lines held where they are on the clean face, as spectra are aligned in practice. A measured spectrum counts from the sample's Fermi level, and so lies several eV lower, so it's the distances between the lines here, the substrate's included, that compare with one. A shift is this line less the other, so that a positive one is a higher binding energy. Its initial-state part is the change in the depth of the shell's Kohn–Sham level without a hole, and its final-state part is the rest, which is negative where the hole is better screened. Satellites, multiplets and vibrations are left out.", "method": "Plane-wave PAW DFT in VASP 6.6.1, in r²SCAN, HSE06 and PBEsol, all on that one structure, with a cutoff of 450 eV, real-space projectors, Gaussian smearing of 0.05 eV, the Γ point, and the Coulomb kernel cut off across the vacuum. The PAW files are Al_GW, N_GW, O, H, C and Cl_GW. Each energy is the difference of two self-consistent total energies, with and without the hole (ΔSCF). The hole is spherical and has no spin, and the rest of the core is frozen. The runs have no spin. The electron leaves the slab. Our own classical correction turns the thin slab, with a hole in every cell, into a thick solid with one hole. It treats the hole as a charge in a layered dielectric (after Komsa and Pasquarello, Phys. Rev. Lett. 110, 095505, 2013), whose permittivity is the slab's own answer to a field in r²SCAN. With a hole the bands' fillings are held, with few or no empty bands, so VASP's warnings of too few bands and of their order are expected. The energy is minimised until a step gains under 3 meV, or for at most 16 steps (twice, if those still gain over 30), in PBEsol from the ground state's orbitals, and then in each other functional from the last one's. That aims at the state which grows out of the ground state, though where the hole pulls an empty level down, electrons can drift into it. Charges are Bader's, from critic2, and count the hole's own. They're only a rough guide to a shift, since a hole makes its atom's basin swell, and the border between two atoms of one element moves easily. So a species' gain of Bader electrons overstates what the hole draws from the slab, most of all where its atom is bonded to the surface. A bond here is a distance within about 0.4 Å of the sum of two covalent radii.", "scale": "The calculation gives only differences, so each functional is made to match one measured line of each element, which no shift depends on: Al 2p3/2 at 72.7 eV from the Fermi level in aluminium (as given by Preobrajenski et al., 2021), with HSE06 made to match r²SCAN on AlCl3 gas instead; Cl 2p3/2 at 207.39 eV in HCl gas (as given by Beach, 1985); C 1s at 290.84 eV in CH4 gas (as given by Wang and Chong, 2025); O 1s at 539.9 eV in H2O gas (as given by Ozaki et al., 2016); N 1s at 405.52 eV in NH3 gas (as given by Jana and Herbert, 2023). ", "known_errors": "Our lab check was on OH, water and small molecules on oxides, half of them on TiO₂. r²SCAN missed 14 measured shifts between two lines of one element in one sample by 0.30 eV on average, or 11% of their mean size (HSE06 by 0.31 eV and PBEsol by 0.29 eV), and by 1.1 at most, and had the right sign in 14 of the 14 of 0.2 eV or more. It missed 4 distances between lines of unlike elements by 0.34 eV on average, or 0.16% (HSE06 by 0.26 eV and PBEsol by 0.53 eV), and by 0.5 at most. That met our own marks. It had no case like this one, with such a species on this sort of substrate, so these values' errors may be larger. The scale of Al is set in a metallic crystal, and carries over to other materials less well. On such scales r²SCAN's binding energies of gases were off from measurements by -0.1 to +0.1 eV for Sn, -1.2 to -0.3 eV for Ti, -1.1 to -0.3 eV for Cr, +0.3 to +0.4 eV for Fe and +0.2 to +0.9 eV for Co (at most 0.3%), and no other element was tested. A distance between such a line and another element's has that error too, and shifts between like compounds should be surer. On the molecules by which we chose the PAW files, r²SCAN's shifts differed on average from those of all-electron PySCF, whose whole core relaxes, by 0.15 eV for Al (6%; 6 molecules; 0.09 eV in the final-state part alone), 0.09 eV for Cl (3%; 7 molecules; 0.03 eV in the final-state part alone), 0.05 eV for C (1%; 10 molecules; 0.03 eV in the final-state part alone), 0.03 eV for O (2%; 8 molecules; 0.05 eV in the final-state part alone) and 0.04 eV for N (1%; 8 molecules; 0.02 eV in the final-state part alone). In tests on a few insulators and semiconductors, a line moved by 0.03 eV on average and 0.16 at most with the holes twice as far apart, at the same coverage (21 holes, in PBEsol); by 0.03 eV on average and 0.10 at most with a thicker slab (9 holes, in PBEsol); by 0.01 eV on average and 0.08 at most with a finer k-mesh (15 holes, in PBEsol); by 0.03 eV on average and 0.13 at most with a cutoff of 600 eV and exact projectors (9 holes, in r²SCAN). Between our thin slabs of one compound, the distance of the substrate's own lines from each other varies by up to about 0.4 eV (0.7 in SrTiO₃). No shift of a surface species from a free molecule was checked against measurements, and such a one also has the error of the face's vacuum level. The lines are for this coverage, and include the field of the species in the other cells. In three PBEsol tests outside metals, a quarter of the coverage moved a line by 0.14 to 0.37 eV, or 14 to 27% of the species' change to the vacuum level. A line also depends on its structure: bonds 0.02 Å shorter moved one molecule's Hf 4f by 0.22 eV.", "substrate": {"about": "Its own lines are of a hole on one atom near the clean slab's middle, which is only 6 Å under its outermost atoms, moved by their initial-state shifts to the mean of that element's atoms there.", "binding_energy_eV": {"Al 2p3/2": {"r²SCAN": 78.35, "HSE06": 78.31, "PBEsol": 78.13}, "N 1s": {"r²SCAN": 401.78, "HSE06": 401.89, "PBEsol": 401.87}}, "electronic_permittivity_in_the_slab's_middle_in_r²SCAN": 4.1, "change_of_the_vacuum_level_from_the_clean_face's_in_r²SCAN_eV": 0.78}, "lines": [{"line": "Al 2p3/2", "atom": "Al1", "which_is": "Al in AlMe2Cl, bonded to 2 C and Cl, and to O of the surface", "atoms_like_it_with_itself": 1, "bond_lengths_ang": {"C": [1.95, 1.96], "Cl": [2.22], "surface O": [1.87]}, "height_over_the_clean_face's_outermost_heavy_atom_ang": 1.8, "binding_energy_eV": {"r²SCAN": 77.94, "HSE06": 77.89, "PBEsol": 77.78}, "shifts": [{"from": "the substrate's own line", "eV": {"r²SCAN": -0.41, "HSE06": -0.41, "PBEsol": -0.35}, "initial-state_part_in_r²SCAN_eV": -1.13, "final-state_part_in_r²SCAN_eV": 0.72}, {"from": "free AlMe2Cl's Al bonded to 2 C and Cl", "eV": {"r²SCAN": -2.51, "HSE06": -2.54, "PBEsol": -2.58}, "initial-state_part_in_r²SCAN_eV": -1.41, "final-state_part_in_r²SCAN_eV": -1.1}], "in_r²SCAN": {"bader_charge_without_and_with_the_hole_e": [2.34, 2.48], "species'_gain_of_bader_electrons_with_the_hole": 0.14, "correction_for_the_hole's_images_already_included_eV": 4.21}}, {"line": "Cl 2p3/2", "atom": "Cl2", "which_is": "Cl in AlMe2Cl, bonded to Al", "atoms_like_it_with_itself": 1, "bond_lengths_ang": {"Al": [2.22]}, "hydrogen_bonds": ["accepted from O, 2.30 Å from the H"], "height_over_the_clean_face's_outermost_heavy_atom_ang": 1.4, "binding_energy_eV": {"r²SCAN": 203.45, "HSE06": 203.42, "PBEsol": 203.43}, "shifts": [{"from": "free AlMe2Cl's Cl bonded to Al", "eV": {"r²SCAN": -1.9, "HSE06": -1.91, "PBEsol": -1.94}, "initial-state_part_in_r²SCAN_eV": -0.68, "final-state_part_in_r²SCAN_eV": -1.22}], "in_r²SCAN": {"bader_charge_without_and_with_the_hole_e": [-0.83, -0.02], "species'_gain_of_bader_electrons_with_the_hole": 0.1, "correction_for_the_hole's_images_already_included_eV": 4.13}}, {"line": "C 1s", "atom": "C3", "which_is": "C in AlMe2Cl, bonded to 3 H and Al", "atoms_like_it_with_itself": 2, "bond_lengths_ang": {"H": [1.09, 1.1, 1.1], "Al": [1.95]}, "height_over_the_clean_face's_outermost_heavy_atom_ang": 2.8, "binding_energy_eV": {"r²SCAN": 287.84, "HSE06": 287.88, "PBEsol": 287.9}, "shifts": [{"from": "free AlMe2Cl's C bonded to 3 H and Al", "eV": {"r²SCAN": -2.07, "HSE06": -2.06, "PBEsol": -2.1}, "initial-state_part_in_r²SCAN_eV": -1.22, "final-state_part_in_r²SCAN_eV": -0.85}], "in_r²SCAN": {"bader_charge_without_and_with_the_hole_e": [-0.68, -1.35], "species'_gain_of_bader_electrons_with_the_hole": 0.07, "range_of_the_like_atoms'_initial-state_shifts_from_this_one_eV": [0.0, 0.1], "correction_for_the_hole's_images_already_included_eV": 4.39}}, {"line": "O 1s", "atom": "O4", "which_is": "surface O bonded to H and Al, and to Al of the species", "atoms_like_it_with_itself": 1, "bond_lengths_ang": {"H": [1.01], "Al": [1.79], "species Al": [1.87]}, "hydrogen_bonds": ["donated to O, 1.60 Å from the H"], "height_over_the_clean_face's_outermost_heavy_atom_ang": 0.0, "binding_energy_eV": {"r²SCAN": 537.2, "HSE06": 537.17, "PBEsol": 537.1}, "in_r²SCAN": {"bader_charge_without_and_with_the_hole_e": [-1.58, -0.93], "correction_for_the_hole's_images_already_included_eV": 3.92}}], "agreement_of_the_functionals": {"shifts_whose_sign_they_agree_on": 4, "shifts_whose_sign_they_disagree_on": 0, "their_mean_span": "0.05 eV, or 3% of the shifts' mean size"}, "clean_face's_top_atoms'_binding_energies_in_r²SCAN_eV": ["O bonded to H and Al, 0.0 Å deep: 536.44", "Al bonded to O and 3 N, 1.6 Å deep: 78.50", "Al bonded to 4 N, 2.6 Å deep: 78.54"], "structure": {"about": "In Å, with z along the outward normal. The atoms with lines are numbered, and the rest of the species and the slab's nearest atoms follow.", "cell_ang": [[10.556, 0.0, 0.0], [-4.685, 8.773, 0.0], [0.0, 0.0, 27.0]], "atoms": ["Al1 0.00 0.00 0.00", "Cl2 -1.99 0.93 -0.34", "C3 1.14 1.19 1.05", "O4 0.68 0.12 -1.74", "C -0.11 -1.91 0.40", "H -0.51 -2.52 -0.42", "H -0.74 -2.13 1.27", "H 0.88 -2.30 0.64", "H 2.16 0.82 1.14", "H 0.76 1.31 2.07", "H 1.19 2.20 0.62", "H 1.60 0.52 -1.62", "Al 0.14 0.43 -3.42", "H -2.40 -1.22 -1.07", "H 1.42 -2.02 -2.52", "H -1.38 -3.44 -2.55", "O 3.01 1.25 -1.84", "O -2.60 -1.78 -1.82", "H -3.69 0.94 -2.55", "H -0.98 2.40 -2.54", "N 1.77 0.64 -4.35", "H 3.61 1.65 -1.19", "N -0.77 2.08 -3.49", "N 1.58 -2.30 -3.49", "H -4.15 3.05 -1.20", "N -0.97 -0.82 -4.28", "Al 2.87 1.88 -3.46", "N -1.17 -3.78 -3.50", "Al 2.65 -1.02 -4.35", "N -3.51 0.61 -3.50"]}, "run_times": ["the ground state of a slab in VASP, in PBEsol and then r²SCAN and then HSE06, with its answer to a field (142 atoms): 934 s on 16 vCPUs (AMD EPYC).", "a core hole of a slab in VASP, in PBEsol and then r²SCAN and then HSE06, 4 runs (142 atoms): 347 to 600 s each on 16 vCPUs (AMD EPYC, Intel Xeon)."]}